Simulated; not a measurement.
{"formula": "Tl2Zn(H2P2O7)2·2H2O", "space_group": "P-1", "property": "large polarons", "method": {"name": "r²SCAN, by Fröhlich's model and Feynman's solution of it, from the band masses, the Born charges and the vibrations at Γ", "program": "dft", "known_error": "In our tests on six simple semiconductors and halides, the electrons' coupling lay within 20% of the value that follows from measurements in five (listed by Devreese, arXiv:cond-mat/0004497) and was half of it in CuCl (whose measured phonon we took from memory), and holes, edges of d or f bands and compounds of Pb, Bi or Po weren't tested."}, "notes": ["Spin–orbit coupling is left out. Where an edge is made of the levels of Tl, other than s levels, it can change that carrier's mass severalfold, and the other values change with the mass.", "Masses are in electron masses, at the polar phonons' energy from each band edge, and α is the Fröhlich coupling. The model leaves out short-range forces, which can trap a carrier whatever its α.", "Here k is in the reciprocal vectors of the cell that is given.", "The remaining notes are on the crystal's structure and ground state.", "The gap in r²SCAN is typically 20 to 30% too narrow, by our tests.", "With spin–orbit coupling a gap in r²SCAN is usually too narrow, so it needn't be nearer the real one than the gap without."], "values": {"electron_frohlich_coupling": 6.02, "electron_polaron_binding_meV": null, "electron_polaron_mass_m_e": null, "hole_frohlich_coupling": null, "hole_polaron_binding_meV": null, "hole_polaron_mass_m_e": null, "mean_longitudinal_polar_phonon_meV": 38}, "structure": {"cell": {"a": 6.94, "b": 7.408, "c": 7.652, "alpha": 81.05, "beta": 72.29, "gamma": 85.02}, "sites": [["Tl", "2i", 0.3945, 0.7758, 0.1995], ["Zn", "1a", 0, 0, 0], ["H", "2i", 0.1223, 0.1839, 0.6484], ["H", "2i", 0.1108, 0.3203, 0.7909], ["H", "2i", 0.2369, 0.4587, 0.0387], ["H", "2i", 0.4375, 0.2331, 0.4189], ["P", "2i", 0.163, 0.2288, 0.2602], ["P", "2i", 0.2521, 0.6944, 0.7456], ["O", "2i", 0.0497, 0.2122, 0.7735], ["O", "2i", 0.0755, 0.7376, 0.6457], ["O", "2i", 0.1937, 0.1078, 0.1118], ["O", "2i", 0.247, 0.1558, 0.4175], ["O", "2i", 0.2506, 0.4206, 0.1697], ["O", "2i", 0.2276, 0.5007, 0.8441], ["O", "2i", 0.2466, 0.8384, 0.8656], ["O", "2i", 0.4398, 0.7072, 0.5704]], "relaxed_in": "r²SCAN", "starting_structure": "a calculated one from the Materials Project"}, "ground_state": {"method": "r²SCAN", "program": "dft", "energy_above_hull_meV_per_atom": 0, "magnetic_order": "none"}, "notes_on_the_results": {"notes": ["ε∞ is 2.65 and ε₀ is 8.25, and 1/ε∞ − 1/ε₀, as a mean over directions, is 0.255. The longitudinal polar modes that screen most lie between 7 and 151 meV. One mean stands for them only roughly.", "Electrons, at a point near k = (−0.01, 0.42, 0.45): the conductivity mass is 1.1, and α uses ⟨√m⟩² = 1.1. Summed over the polar modes, α is 6.02, and with a mean phonon of 38 meV the length √(ħ/2mω) is 9.7 Å. The polaron is bound by 257 meV, and its mass is 7.8. The polaron's binding and mass count as no value, since so strongly coupled a carrier may well trap itself and hop, which a large polaron's model doesn't describe. Another valley at the zone-boundary point k = (0.5, 0, 0), 0.13 eV further from the gap, is left out.", "Holes, at a point near k = (−0.33, 0.47, 0.07): the conductivity mass is 4.1, and α uses ⟨√m⟩² = 4.8. Summed over the polar modes, α is 12.58, and with a mean phonon of 39 meV the length √(ħ/2mω) is 4.5 Å. The polaron is bound by 773 meV, and its mass is 2800. With the band's anisotropy, the coupling adds to the polaron's mass, to first order, as α = 18.84 would in a round band. By direction and band, the masses run from about 1.6 to 33 or more, so one mass stands for them only roughly. The polaron's binding and mass are unsure, since so strongly coupled a carrier may well trap itself and hop, which a large polaron's model doesn't describe. The conductivity mass and the polaron's mass are unsure, since they depend on how the band is interpolated and averaged between the calculated directions. None of these numbers for the holes counts as a value, since in r²SCAN another valley at a point near k = (0.31, 0.5, 0.34), or a flat stretch of the band, lies within 0.05 eV of their edge, and the model leaves that out.", "Each band within 0.12 eV of an edge is calculated out to 0.4 Å⁻¹ from it, and interpolated smoothly between the calculated directions. The conductivity mass is from the carriers' mean squared speed in those bands, by Boltzmann's weights. Their kT is set to two fifths of the phonons' energy, so that a parabolic band's current would be carried at that energy.", "For the coupling and the range of masses, a band is taken as a parabola in each direction, which understates α and the polaron's mass where it flattens further out. Where it doesn't reach the phonons' energy, the parabola is fitted where it comes nearest to that, and is rough. In the coupling, a split-off band counts by its Boltzmann factor at 300 K, or is left out if it's over 0.04 eV away and flat in some direction. A polaron's mass is the conductivity mass times the factor that Feynman's whole solution gives for the ellipsoid that best fits its band."]}, "run_times": {"this_property": ["r²SCAN DFPT Γ-point phonons, permittivity and Born charges with their ground state (31 atoms, 36 k-points, further k-points of its own for the field's response): 73 s on 16 vCPUs (Intel Xeon).", "r²SCAN single point with band energies, 8 runs (31 atoms, 36 k-points): from 7 s (bands at 15 k-points) to 42 s (bands at 393 k-points) on 16 vCPUs (Intel Xeon), summing to 2.7 min.", "Together these used 62 vCPU-minutes."]}}